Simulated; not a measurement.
{"formula": "CaCl2·4H2O", "space_group": "P2_1/c", "property": "band gap", "method": {"name": "HSE06, without phonons or spin–orbit coupling, but for the values that name the coupling", "program": "dft", "known_error": "In our tests on crystals of molecules or rare-gas atoms, HSE06's gap was 2 to 4.6 eV narrower than our G₀W₀'s and 3.8 narrower than one measured band gap, though 0.3 above one edge of absorption."}, "notes": ["Coordinates of k are in the reciprocal axes of the conventional cell.", "The remaining notes are on the crystal's structure and ground state.", "Another structure of this formula may hold other molecules, as an isomer does, and then isn't a form of the same compound."], "caution": "The crystal's structure or ground state is in some doubt; see the notes after the results.", "values": {"band_gap_eV": 6.94, "gap_type": "indirect", "valence_top_at": "zone-boundary point k = (0.5, 0, 0)", "conduction_bottom_at": "Γ", "least_direct_gap_eV": 7.0, "least_direct_gap_at": "Γ", "band_gap_with_spin_orbit_eV": 6.94}, "structure": {"cell": {"a": 6.109, "b": 7.245, "c": 8.765, "beta": 110.63}, "sites": [["Ca", "2a", 0, 0, 0], ["O", "4e", -0.0027, -0.0017, 0.7337], ["O", "4e", 0.2844, 0.2292, 0.0725], ["H", "4e", 0.1092, 0.564, 0.8602], ["H", "4e", 0.1082, 0.5623, 0.1929], ["H", "4e", 0.3902, 0.2385, 0.1854], ["H", "4e", 0.3844, 0.2547, 0.0096], ["Cl", "4e", 0.3244, 0.7219, 0.0802]], "relaxed_in": "r²SCAN+rVV10", "starting_structure": "a calculated one from the Materials Project"}, "ground_state": {"method": "r²SCAN+rVV10", "program": "dft", "energy_above_hull_meV_per_atom": 19, "band_gap_eV": 5.89, "magnetic_order": "none"}, "notes_on_the_results": {"notes": ["Spin–orbit coupling doesn't change the gap in r²SCAN on this structure, and so is taken not to change HSE06's.", "The remaining notes are on the crystal's structure and ground state.", "The crystal lies 19 meV per atom above another structure of this formula, one from the Materials Project in space group P-1."]}, "run_times": {"this_property": ["HSE06 single point with band energies (30 atoms, 20 k-points, bands at 6 k-points): 17 s on 16 vCPUs (AMD EPYC).", "r²SCAN single point (30 atoms, 24 k-points): 11 s on 4 vCPUs (AMD EPYC).", "r²SCAN single point (30 atoms, 120 k-points): 12 s on 16 vCPUs (AMD EPYC).", "r²SCAN single point with band energies, 2 runs (30 atoms, 24 k-points): 7 s (bands at 20 k-points) and 11 s (bands at 84 k-points) on 16 vCPUs (AMD EPYC).", "r²SCAN+SOC single point with band energies (30 atoms, 24 k-points, with a search for the band edges over many further k-points): 22 s on 16 vCPUs (AMD EPYC).", "Together these used 19 vCPU-minutes.", "Of these, the runs added for a study of the band edges with spin–orbit coupling (methods run: r²SCAN, r²SCAN+SOC) used 15 vCPU-minutes.", "A calculation may also rest on runs that weren't added for it."]}}